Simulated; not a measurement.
{"formula": "SrAgZn2F8", "space_group": "I-4", "property": "magnetic ground state among collinear orders", "method": {"name": "r²SCAN", "program": "dft", "known_error": "On insulators without a U in our tests, it told rightly whether a magnet has a net moment or is an antiferromagnet in 124 of 135, missed measured ordered moments by 0.4 μB on average, and gave an order to 9 of 22 that really have none. Its competing phases and elements may have used any of our builds. Put on one zero, their energies agreed within 0.13 meV per atom in nine of ten, but about one magnetic run in fifty ended in another state."}, "notes": ["The moments are spins alone, and a site's is that within a sphere whose radius is about 0.4 of its atom's shortest bond.", "A label such as F2 counts that element's sites, in the structure's order."], "caution": "Some of these results are doubtful; see the notes after them.", "structure": {"cell": {"a": 5.318, "c": 11.334}, "sites": [["Ag", "2a", 0, 0, 0], ["Sr", "2c", 0, 0.5, 0.25], ["Zn", "2b", 0, 0, 0.5], ["Zn", "2d", 0, 0.5, 0.75], ["F", "8g", 0.1917, 0.2663, 0.8404], ["F", "8g", 0.1932, 0.7367, 0.4229]], "relaxed_in": "r²SCAN", "starting_structure": "a calculated one from the Alexandria database"}, "values": {"magnetic_order": "ferromagnetic", "kind_of_order_is_decided_in_this_method": false, "net_moment_μB_per_formula_unit": 1.0, "magnetisation_T": 0.073, "site_moments_μB": {"Ag": 0.6, "F2": 0.07}, "list_of_orders": [{"order": "parallel spins", "energy_meV_per_magnetic_atom": 0}, {"order": "spins opposed in all of the Ag–Ag pairs at 5.32 Å and half at 6.80 Å", "energy_meV_per_magnetic_atom": 0.1}, {"order": "spins opposed in none of the Ag–Ag pairs at 5.32 Å and all at 6.80 Å", "energy_meV_per_magnetic_atom": 0.2}, {"order": "spins opposed in half of the Ag–Ag pairs at 5.32 Å and half at 6.80 Å", "energy_meV_per_magnetic_atom": 0.2}]}, "ground_state": {"method": "r²SCAN", "program": "dft", "energy_above_hull_meV_per_atom": 92}, "notes_on_the_results": {"notes": ["By their coarse meshes of k-points, the list's energies can be several meV off.", "The lowest orders that were compared lie within 1 meV per magnetic atom of each other, so in this method the crystal would order only below about 10 K, if at all, unless other pairs of spins couple more strongly.", "The magnetic order is undecided, since the lowest states are too close to rank with confidence. One of them has opposed spins and no net moment, and the values are for another.", "This is the lowest state found from five collinear starts. The list's distances and energies, per Ag, are from rougher runs with fewer k-points, on the structure relaxed from parallel spins. With the full k-points, and relaxed only where that promised a gain, the best other state lies 0.1 meV per Ag higher. The gap depends on the order: in r²SCAN and on the same k-points, another state, with opposed spins and no net moment, has a gap that is 0.08 eV wider. The list leaves out the state without moments, which lies at +294.", "Without a U, the gap in r²SCAN of a compound with moments on an open d shell can be several times too narrow."]}}